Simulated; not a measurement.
{"formula": "BiCrGeO5", "space_group": "P-1", "property": "orbital make-up of the electronic states", "method": {"name": "r²SCAN+U (U = 1 eV on Cr), with Löwdin's projections of the states", "program": "our DFT code", "known_error": "In our tests on eleven compounds of Cr to Ni, VASP's U, which acts on other orbitals than our DFT code's, gave the d states 1 to 9 points more of the valence edge, in one made the lowest empty state another band's, and moved the d states' centre up by up to 0.4 eV and the anion's p down by up to 0.6 in the five where those were compared, while another choice of orbitals often changes a share by 10 to 60% of itself."}, "notes": ["Our DFT code projects the states on free atoms' orbitals, made orthogonal by Löwdin's method, and our own script averages over energy, so counts and shares are approximate.", "A shell's centre is the mean energy of the middle 80% of its filled states, over all its element's atoms, and its marks are the means around their 10% and 90% points. Its count includes its share of the bonds, so a formally empty shell has one too.", "What a shell has below the lowest energy that is counted, as in the 2s bands of N, O and F, is left out, so its count can be short.", "Energies are from the valence-band top, and states are counted down to −12 eV, or −17 for Bi 6s and Ge 4s. A shell may have gaps between its marks, so its centre is a mean and needn't be a level. Weight in a distant band can pull a mark far out, and the centre too.", "The U lowers the filled states of the shell that it acts on and raises the empty ones, so these figures depend on its size.", "The shares of the highest filled and the lowest empty state are means over any states that are degenerate with them. Those within 0.3 eV can differ, since a flatter band nearby can outweigh that state.", "The rest of the states lies in shells that aren't named, such as most elements' outer s, or in no orbital, as between the atoms. Most metals' empty p shells aren't projected on, so their neighbours' counts and shares take in part of that weight.", "These states are calculated without spin–orbit coupling, which would split Bi 6p.", "The remaining notes are on the crystal's structure and ground state.", "In our tests on oxides, the gap in r²SCAN with a U missed measured ones by 0.5 eV on average, and was about as often too wide as too narrow.", "With spin–orbit coupling a gap in r²SCAN+U is usually too narrow, so it needn't be nearer the real one than the gap without.", "r²SCAN+U can choose the wrong magnetic order, or give one to a crystal that really has none."], "caution": "The crystal's structure or ground state is in some doubt; see the notes after the results.", "values": {"filled_shells": {"Bi 6s": {"electrons_per_atom": 1.8, "centre_eV": -8.97, "lower_mark_eV": -10.6, "upper_mark_eV": -1.8}, "Bi 6p": {"electrons_per_atom": 1.3, "centre_eV": -4.49, "lower_mark_eV": -6.3, "upper_mark_eV": -1.7}, "Cr 3d": {"electrons_per_atom": 4.0, "centre_eV": -2.24, "lower_mark_eV": -5.4, "upper_mark_eV": -0.2}, "Ge 4s": {"electrons_per_atom": 0.5, "centre_eV": -8.23, "lower_mark_eV": -9.0, "upper_mark_eV": -6.2}, "Ge 4p": {"electrons_per_atom": 1.0, "centre_eV": -5.38, "lower_mark_eV": -6.5, "upper_mark_eV": -3.0}, "O 2p": {"electrons_per_atom": 5.0, "centre_eV": -3.63, "lower_mark_eV": -6.6, "upper_mark_eV": -1.5}}, "shares_within_0.3_eV_of_the_valence_band_top_percent": {"Cr 3d": 52, "O 2p": 41, "Bi 6p": 2, "Bi 6s": 1, "Ge 4p": 1, "the rest": 3}, "shares_within_0.3_eV_of_the_conduction_band_bottom_percent": {"Bi 6p": 51, "Cr 3d": 16, "O 2p": 11, "Ge 4s": 4, "Ge 4p": 1, "Bi 6s": 1, "the rest": 16}, "shares_of_the_highest_filled_state_percent": {"Cr 3d": 46, "O 2p": 46, "Bi 6s": 2, "Ge 4p": 1, "Bi 6p": 1, "the rest": 3}, "shares_of_the_lowest_empty_state_percent": {"Bi 6p": 58, "Cr 3d": 10, "O 2p": 9, "Ge 4s": 4, "Ge 4p": 1, "the rest": 18}}, "structure": {"cell": {"a": 5.44, "b": 5.747, "c": 7.147, "alpha": 108.28, "beta": 99.91, "gamma": 106.9}, "sites": [["Bi", "2i", 0.3249, 0.6924, 0.2238], ["Cr", "1a", 0, 0, 0], ["Cr", "1b", 0, 0, 0.5], ["Ge", "2i", 0.3132, 0.6661, 0.7212], ["O", "2i", 0.0445, 0.8888, 0.2288], ["O", "2i", 0.0555, 0.6666, 0.8439], ["O", "2i", 0.2803, 0.3498, 0.5671], ["O", "2i", 0.2982, 0.8575, 0.5674], ["O", "2i", 0.3928, 0.2127, 0.0775]], "relaxed_in": "r²SCAN+U (U = 1 eV on Cr)", "starting_structure": "a calculated one from the Alexandria database"}, "ground_state": {"method": "r²SCAN+U", "program": "our DFT code", "energy_above_hull_meV_per_atom": 33, "magnetic_order": "antiferromagnetic"}, "notes_on_the_results": {"notes": ["The remaining notes are on the crystal's structure and ground state.", "The crystal's relaxation began in space group C2/c with 16 atoms in the primitive cell, and didn't keep that symmetry.", "The ground state's band edges weren't searched for again with spin–orbit coupling, so its gap with that may be too wide."]}, "run_times": {"this_property": ["Our DFT code, r²SCAN+U single point with density of states (32 atoms, 60 k-points, 528-point k-mesh for the density of states, spin-polarised): 2.6 min on 16 vCPUs (AMD EPYC)."]}}